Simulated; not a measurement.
{"formula": "YScNi2", "space_group": "Amm2", "property": "electric field gradients and quadrupole couplings", "method": {"name": "r²SCAN", "program": "our DFT code", "known_error": "In our tests on 74 crystals, 83 quadrupole couplings of various elements lay typically 10% from the measured ones, and within 25% four times in five, though small ones can be far off."}, "notes": ["The gradients are for atoms at rest. Vzz is the tensor's principal value of largest size. A coupling is the size of eQVzz/h, for the isotope's tabulated quadrupole moment Q (Stone, IAEA, INDC(NDS)-0833, 2021). A site's number counts its element's sites in the structure's order."], "caution": "Some of these results are doubtful; see the notes after them.", "values": {"sites": {"Y": {"Vzz_1e21_V_per_m2": 1.12, "asymmetry": 0.62}, "Sc": {"Vzz_1e21_V_per_m2": -1.35, "asymmetry": 0.41, "Vzz_axis": "along b", "isotope": "45Sc", "quadrupole_coupling_size_MHz": 7.17, "highest_NQR_line_MHz": 1.51}, "Ni1": {"Vzz_1e21_V_per_m2": -3.83, "asymmetry": 0.31, "isotope": "61Ni", "quadrupole_coupling_size_MHz": 15.0, "highest_NQR_line_MHz": 7.61}, "Ni2": {"Vzz_1e21_V_per_m2": 3.69, "asymmetry": 0.58, "isotope": "61Ni", "quadrupole_coupling_size_MHz": 14.5, "highest_NQR_line_MHz": 7.62}}}, "structure": {"cell": {"a": 4.094, "b": 3.602, "c": 9.893}, "sites": [["Y", "2a", 0, 0, 0], ["Sc", "2b", 0.5, 0, 0.2796], ["Ni", "2a", 0, 0, 0.7202], ["Ni", "2b", 0.5, 0, 0.5797]], "relaxed_in": "r²SCAN", "starting_structure": "a calculated one from the Alexandria database"}, "ground_state": {"method": "r²SCAN", "program": "our DFT code", "energy_above_hull_meV_per_atom": 38, "magnetic_order": "none"}, "notes_on_the_results": {"notes": ["The gradient at Ni1 and Ni2 is less sure than the known error says. In our repeats of gradients over 0.3 × 10²¹ V/m² that passed our other checks, our DFT code's and VASP's sizes differed by over a quarter at 17 of 48 sites of Ni and 12 of 44 of Ir, against 4% of all others.", "At Y, Ni1 and Ni2, a coarser mesh of k-points may change the gradient by up to a quarter, or by 0.04 × 10²¹ V/m² where it is small."]}, "run_times": {"this_property": ["Our DFT code, r²SCAN single point with electric field gradients, 2 runs (4 atoms): 21 s (5,400 k-points) and 48 s (14,592 k-points) on 16 vCPUs (AMD EPYC)."]}}